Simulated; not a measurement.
{"formula": "TaNb2B6", "space_group": "P6/mmm", "property": "optical response and colour of a metal", "method": {"name": "r²SCAN", "program": "dft", "known_error": "In our tests on 21 metals, its reflectance near 633 nm missed the measured one by 4 percentage points in the median, but by 19 to 28 in copper, TiN and AuAl₂, and in an earlier test by 38 in VN."}, "notes": ["The spectrum is that of independent particles, without local fields or spin–orbit coupling. The free electrons' damping isn't calculated, but taken as 0.1 eV. The transitions between bands are smeared by 0.1 eV, and their lifetimes, which would smooth peaks and dips, are left out.", "A reflectance is a flat surface's at normal incidence, and the colour is that of its mirror reflection in daylight. They and ε are means over polarisations. The film is free-standing and has that mean ε, and the sunlight is AM1.5G. The sphere is far smaller than the wavelength, and a value for a range is a mean over photon energy.", "The lowest plasmon is taken as the first energy at which ε₁ rises through zero with an ε₂ under 2, or under 5 if that zero is sharp. The strongest peak of energy loss can lie far higher. Over 8 eV ε₁ often grazes zero, so the plasmon can be many eV wide, and another zero could have counted. Its energy hasn't been tested against measurement."], "values": {"unscreened_plasma_energy_of_free_electrons_eV": 8.49, "least_unscreened_plasma_energy_over_polarisations_eV": 8.39, "polarisation_of_plasmon_and_onset": "none, as they are those of the mean ε", "lowest_plasmon_eV": 23.46, "interband_onset_eV": null, "reflectance_percent": {"450 nm": 65, "550 nm": 70, "633 nm": 70, "650 nm": 70}, "permittivity_at_633_nm": {"ε1": -14, "ε2": 19}, "interband_ε2": {"0.5 eV": 59, "0.75 eV": 32, "1 eV": 24, "1.25 eV": 19, "1.5 eV": 17, "2 eV": 18, "3 eV": 6.8, "5 eV": 10}, "plasmonic_quality_−ε1/ε2_at_633_nm": 0.74, "colour_CIELAB": {"L*": 87, "a*": -3, "b*": 4, "C*": 5}, "sunlight_absorbed_by_an_opaque_piece_percent": 24, "daylight_through_a_10_nm_film_percent": 23, "width_of_hyperbolic_range_eV": 0.0, "absorption_of_a_small_sphere_in_water_um2_per_um3": {"400 to 700 nm": 20, "700 to 1350 nm": 2.7}, "mean_interband_ε2_from_800_to_2500_nm": 27}, "structure": {"cell": {"a": 5.366, "c": 3.318}, "sites": [["Ta", "1a", 0, 0, 0], ["Nb", "2c", "1/3", "2/3", 0], ["B", "6k", 0.3325, 0, 0.5]], "relaxed_in": "r²SCAN", "starting_structure": "a calculated one from the Alexandria database"}, "ground_state": {"method": "r²SCAN", "program": "dft", "energy_above_hull_meV_per_atom": 23, "magnetic_order": "none"}, "notes_on_the_results": {"notes": ["The free electrons' plasma energy is 8.49 eV (8.4 across c and 8.7 along c). The mean ε₁ first rises through zero at 3.51 eV, but with an ε₂ of 6.3 that is too damped to count as a plasmon. The lowest zero that is sharp, or has little loss, is the plasmon at 23.46 eV.", "The mean ε₂ of the transitions between bands is already over 1 at 0.3 eV, the lowest energy that is looked at, so no onset is given. A clear window, in which it stays under 1 just above the plasmon, is looked for only where the plasmon lies under 5 eV.", "At 633 nm, depending on the polarisation, it reflects 69% across c and 72% along c, a contrast of 3 points.", "Between 0.5 and 5 eV, a small sphere of it in water absorbs with its most prominent peak at 3.21 eV, where its cross-section for each volume is 54 μm² per μm³ and ε is −2.3 + 5.5i for the polarisation that absorbs most. The sphere's plasmon needs ε₁ near −3.5 and a small ε₂.", "From 5.28 eV to 7.02 eV, ε₁ is negative for one polarisation and positive for another, and that is the widest of several such stretches. But to count as hyperbolic it has to be larger in size than ε₂ in both, and no such range is 0.05 eV wide. Within that stretch it comes nearest at 5.60 eV, where ε is 2.8 + 8.5i across c and −1.5 + 10i along c."]}, "run_times": {"this_property": ["r²SCAN single point with independent-particle optics (9 atoms, 832 k-points, 75 bands, k·p interpolation between the k-points): 95 s on 4 vCPUs (Intel Xeon)."]}}